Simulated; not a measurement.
{"material": "amorphous Al₆₂Hf₂₄Mg₁₄ oxide", "nominal_atomic_percent": {"Al": 24.31, "Hf": 9.41, "Mg": 5.49, "O": 60.78}, "how_its_cells_were_made": "The learned potential PET-MAD-S 1.6 cooled 6 melts of about 99 atoms (starting temperature 3800 to 4400 K) at 83 to 97 K/ps, with its pressure corrected to DFT's, to 45% of their starting temperature, and then to 300 K in a few ps. VASP, in r²SCAN+rVV10 without spin, then relaxed each glass's atoms and volume at 0 K. Springs kept the hot anions from pairing. So fast a quench leaves more disorder than a real glass has, and the composition may really crystallise or unmix.", "cell": "Number 1 of 6. One cell's values scatter about the glass's.", "atoms_in_the_cell": {"Al": 24, "Hf": 9, "Mg": 6, "O": 60}, "structure": {"method": "A learned potential's quench, last relaxed in r²SCAN+rVV10 by our DFT code.", "cubic_cell_side_angstrom": 10.377, "positions_angstrom": {"Al": [[1.74, 10.17, 6.79], [1.28, 6.78, 7.64], [6.88, 1.04, 3.85], [4.92, 6.52, 2.37], [6.71, 8.09, 8.15], [5.89, 2.56, 8.88], [9.59, 0.19, 4.94], [8.92, 2.31, 9.64], [3.54, 8.18, 7.33], [4.7, 9.59, 3.33], [2.43, 0.28, 2.12], [3.98, 4.37, 0.05], [8.28, 6.26, 6.18], [8.39, 9.58, 9.91], [5.85, 3.9, 2.86], [5.23, 0.24, 6.46], [10.23, 7.89, 5.42], [0.22, 5.25, 1.2], [5.59, 7.67, 5.32], [6.87, 8.93, 1.65], [4.79, 2.87, 5.78], [1.24, 2.58, 1.22], [8.3, 10.16, 7.32], [5.01, 1.82, 1.42]], "Hf": [[8.9, 3.08, 6.86], [3.3, 1.23, 9.11], [4.45, 8.03, 10.17], [9.25, 6.8, 9.22], [1.55, 2.46, 4.69], [1.95, 7.68, 3.19], [9.75, 8.67, 1.95], [8.65, 2.77, 2.26], [3.35, 5.31, 5.32]], "Mg": [[6.08, 5.24, 7.7], [1.5, 9.24, 9.83], [0.15, 5.1, 4.29], [1.42, 4.2, 8.74], [7.65, 6.09, 3.19], [7.12, 4.95, 0.12]], "O": [[3.98, 7.19, 5.94], [5.0, 7.73, 8.28], [10.25, 3.42, 5.41], [8.39, 8.61, 8.38], [7.77, 3.08, 0.48], [9.04, 5.55, 0.39], [5.92, 6.8, 3.89], [1.47, 1.68, 2.84], [2.51, 7.74, 8.71], [6.4, 2.14, 2.53], [9.92, 8.49, 10.22], [2.0, 4.32, 4.23], [10.06, 3.19, 8.48], [4.93, 1.77, 7.57], [3.12, 3.26, 9.22], [2.4, 1.38, 0.59], [1.54, 0.4, 8.43], [6.17, 5.4, 1.83], [6.46, 9.93, 3.05], [0.66, 6.01, 9.14], [4.46, 3.48, 1.52], [3.56, 9.95, 7.03], [2.92, 9.39, 3.55], [10.34, 9.03, 3.86], [0.5, 6.82, 1.99], [7.53, 2.7, 8.36], [5.04, 8.28, 1.87], [4.69, 4.44, 6.64], [8.03, 7.66, 2.1], [5.23, 1.47, 10.11], [7.62, 4.1, 3.39], [7.26, 6.36, 8.91], [9.78, 6.74, 7.07], [9.02, 6.52, 4.63], [5.53, 4.25, 9.41], [5.19, 9.36, 5.08], [1.3, 8.44, 6.65], [7.74, 4.68, 6.57], [2.07, 5.36, 6.97], [6.52, 9.82, 7.39], [9.06, 9.19, 5.96], [8.67, 1.14, 3.68], [3.41, 6.4, 3.27], [4.18, 0.63, 2.34], [10.14, 4.12, 2.53], [3.15, 2.17, 5.71], [3.51, 9.7, 10.06], [4.0, 6.17, 0.53], [6.82, 7.21, 6.5], [1.19, 6.81, 4.75], [0.84, 0.65, 5.55], [1.54, 4.22, 0.61], [10.01, 2.07, 0.74], [6.56, 8.78, 10.2], [8.35, 10.01, 1.24], [4.79, 3.92, 4.26], [8.63, 1.18, 6.25], [8.77, 0.6, 8.96], [5.89, 1.49, 5.25], [1.41, 9.28, 1.52]]}}, "density": {"method": "The volume that VASP's r²SCAN+rVV10 gave after the learned potential's quench.", "known_error": "It was 4% from the measured density (root mean square) in 45 oxide glasses and dense films.", "g_per_cm3": 4.99}, "thermal_conductivity": {"method": "Calculated by the harmonic theory of Allen and Feldman, in r²SCAN+rVV10 without spin, by our plane-wave PAW DFT code. That relaxed the cell's atoms again at its volume, to 0.003 eV/Å, and found its force constants by perturbation theory, at 500 eV and Γ. They were interpolated to 4×4×4 wavevectors, with the long-ranged forces of the Born charges. A mode's diffusivity sums its couplings to the others by the heat flux, and we gave that sum's delta function a Gaussian's standard deviation of 1.4 meV, which is four spacings of the lower half of the modes. The modes have Bose–Einstein statistics, and the structure is frozen at every temperature. Anharmonicity, the long free paths of sound waves, any electrons' heat and a film's interfaces are left out.", "known_error": "It usually reads low, and it failed its check on films. For about 55 bulk oxide glasses at room temperature, it gave a median 0.8 of the measured value, and 0.65 to 1.1 for eight in ten. About a quarter of those were measured as diffusivities, which we multiplied by our own heat capacities. For 19 oxide and nitride films the median was 0.8 too, but that range was 0.5 to 1.6, and it predicted the changes between one laboratory's films no better than assuming none. In–Zn and In–Ga–Zn oxides read 0.45 to 0.75, and no oxide of Hf or Zr could be checked. Other temperatures are nearly unchecked, and the cold values can be much lower still, as Si₃N₄'s was at 100 K.", "at_300_k_w_per_m_k": 1.06, "along_x_y_and_z_at_300_k_w_per_m_k": [1.07, 1.04, 1.06], "by_temperature_w_per_m_k": {"100 K": 0.407, "150 K": 0.639, "200 K": 0.822, "250 K": 0.96, "300 K": 1.06, "400 K": 1.19, "500 K": 1.27, "600 K": 1.31}}, "dielectric_response": {"method": "Perturbation theory in r²SCAN+rVV10 by our DFT code, on a shifted 2×2×2 mesh, with the ions' part from the harmonic modes at Γ. One soft mode can dominate that part in a cell.", "known_error": "These weren't themselves checked against measurements. In 356 oxide cells both constants were a median 2% above those of a method in VASP, whose static constant erred by about 25% against measured oxides. That one was 1.6 to 1.8 times too high for five of nine films with much La or Zr, and only 0.4 to 0.6 of the four highest measured constants, those of Nb₂O₅, SrTa₂O₆, LaLuO₃ and a bismuth borate.", "electronic_dielectric_constant": 3.21, "static_dielectric_constant": 11.5, "mean_born_charges_e": {"Al": 2.85, "Hf": 4.4, "Mg": 2.11, "O": -2.01}}, "run_times": ["r²SCAN+rVV10 relaxation, perturbation theory with a field and Allen–Feldman sums in our DFT code (99 atoms): 411 s on 16 vCPUs (AMD EPYC)."]}